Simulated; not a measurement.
{"formula": "Rb2PmUTe4", "space_group": "P2/m", "property": "effective masses", "method": {"name": "r²SCAN+rVV10 without spin–orbit coupling or phonons, as the bare bands' conductivity masses, averaged over each edge's carriers at 300 K", "program": "Our DFT code and BoltzTraP2 26.3.1", "known_error": "We have no test on magnets or on bands as narrow as its holes', whose masses depend strongly on the functional, and whose real carriers often hop as small polarons."}, "notes": ["A carrier's mass is the harmonic mean over directions.", "The distance to the next band is the least at one k-point, among the states within 0.1 eV of the edge.", "A density-of-states mass is that of one band with both spins which would hold as many carriers.", "Real 4f levels, which are left out, can lie within the gap, and then take the place of a band edge.", "The moments are held in their order, which a real crystal may have lost at 300 K. Another order, even of nearly the same energy, can halve or double a heavy mass.", "Values are capped at 50 mₑ. A heavier mass is only rough, and the interpolation's noise can make it far too light.", "In reality an actinide's 5f bands are much changed by spin–orbit coupling and by correlation, which are left out, so the figures for any edge that is made of them are only a rough guide.", "Coordinates of k are in the reciprocal axes of the conventional cell.", "The remaining notes are on the crystal's structure and ground state.", "Pm is calculated as trivalent, with its 4f electrons held in the core, so their moment and levels are left out. Its PAW file is pslibrary's, regenerated with an added f projector that was set by agreement with VASP.", "A partly filled 5f shell has several states in r²SCAN, and a calculation can end in one that is up to 0.1 eV per atom above the lowest, with another gap and another ranking of the magnetic orders.", "The ground state's moments on uranium are the spins alone, without the orbital moments that spin–orbit coupling brings. The real moments on uranium, and their order, may be quite different, or they may vanish.", "Spin–orbit coupling, which is left out, splits the 5f bands of uranium, and may change the band gap markedly.", "Without spin–orbit coupling, a narrow gap in r²SCAN+rVV10 of a compound of Sb, Te, Hg or Tl can be too wide as well as too narrow.", "r²SCAN+rVV10 can choose the wrong magnetic order, or give one to a crystal that really has none."], "caution": "Some of these results are doubtful; see the notes after them.", "values": {"electron_mass_mₑ": 0.45, "electron_masses_by_direction_mₑ": {"at 2° from the normal to the ab plane": 0.71, "across that direction": 0.38}, "electron_density_of_states_mass_mₑ": 0.62, "effective_density_of_conduction_states_at_300_K_per_cm3": 1.2e+19, "conduction_bottom_at": "zone-boundary point k = (0.5, 0.5, −0.5)", "distance_to_the_next_conduction_band_of_its_spin_eV": 0.0, "distance_to_the_conduction_bottom_of_the_other_spin_eV": 0.18, "hole_mass_mₑ": 3.7, "hole_masses_by_direction_mₑ": {"along b": 1.5, "at 4° from a": 8.9, "at 4° from the normal to the ab plane": "over 50"}, "hole_density_of_states_mass_mₑ": 3.5, "effective_density_of_valence_states_at_300_K_per_cm3": 1.6e+20, "valence_top_at": "zone-boundary point k = (0.5, 0.5, −0.5)", "distance_to_the_next_valence_band_of_its_spin_eV": 0.04, "distance_to_the_valence_top_of_the_other_spin_eV": 1.4}, "structure": {"cell": {"a": 7.973, "b": 4.602, "c": 8.852, "beta": 107.44}, "sites": [["Rb", "1a", 0, 0, 0], ["Rb", "1e", 0.5, 0.5, 0], ["Pm", "1f", 0, 0.5, 0.5], ["U", "1g", 0.5, 0, 0.5], ["Te", "2m", 0.2342, 0, 0.707], ["Te", "2n", 0.2624, 0.5, 0.2924]], "relaxed_in": "r²SCAN+rVV10", "starting_structure": "a calculated one from the Alexandria database"}, "ground_state": {"method": "r²SCAN+rVV10", "program": "our DFT code", "energy_above_hull_meV_per_atom": 0, "magnetic_order_without_4f_moments": "ferromagnetic", "kind_of_order_is_decided_in_this_method": false}, "notes_on_the_results": {"notes": ["Holes, whose edge lies at the zone-boundary point k = (0.5, 0.5, −0.5): 1.47 mₑ along b, 8.88 at 4° from a and 69 at 4° from the normal to the ab plane, with a harmonic mean of 3.72. Their density-of-states mass, that of one band with both spins which would hold as many carriers as all their valleys do, is 3.46 mₑ. At the edge's own wavevector, the next band of its spin lies 0.11 eV lower. Among the states within 0.1 eV of the edge, that vertical distance falls to about 0.04 eV. The other spin's edge lies about 1.40 eV lower.", "HSE06 puts the conduction bottom at Γ, so the electrons' masses may differ from these.", "HSE06 puts the valence top at Γ, so the holes' masses may differ from these.", "Spin–orbit coupling, which is left out, may take much of so narrow a gap or invert it, which would make these masses false.", "The remaining notes are on the crystal's structure and ground state.", "The magnetic order is undecided, since the lowest states are too close to rank with confidence.", "The gap depends on the order: in r²SCAN+rVV10 and on the same k-points, another state, with opposed spins and no net moment, has a gap that is 0.07 eV wider.", "The magnetic order is in doubt, since the runs that ranked the orders may have filled the orbitals differently.", "A further run in VASP shows that spin–orbit coupling may open, close or invert a gap in the ground state."]}, "run_times": {"this_property": ["Our DFT code, r²SCAN+rVV10 single point with band energies, 6 runs (8 atoms, 140 k-points, spin-polarised): from 2.3 min (bands at 52 k-points) to 6.5 min (bands at 320 k-points) on 16 vCPUs, summing to 29 min.", "BoltzTraP2, band interpolation and Boltzmann transport (8 atoms, 7 bands, 816 irreducible k-points): 21 s on 4 vCPUs (AMD EPYC).", "Together these used 7.7 vCPU-hours."]}}